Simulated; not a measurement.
{"title": "HBr turning OH into H₂O, on GaN(10-10), with one OH on each top Ga and one H on each top N", "sort": "an anion's removal by an acid", "process": "chemical etching, by neutral molecules or atoms in a vacuum, with no ions, light or solvent", "equation": "*Ga + *OH + HBr(g) → *Ga–Br + H₂O(g)", "notation": "A star marks an atom that is bound to the rest of the solid, a dot a dangling bond, and (g) one molecule or atom in the gas.", "surface": "GaN(10-10), with one OH on each top Ga and one H on each top N.", "molecules": ["HBr, hydrogen bromide"], "series": [{"series": "A molecule parts over two of the surface's atoms (the proton's relay: none; the surface: GaN(10-10), with one OH on each top Ga and one H on each top N; the atoms to which its halves are drawn: Ga and OH)", "what_changes": "the etchant", "here": "HBr"}, {"series": "A molecule parts over two of the surface's atoms (the etchant: HBr; the proton's relay: none; the atoms to which its halves are drawn: a cation and OH)", "what_changes": "the surface and its site", "here": "GaN(10-10), with one OH on each top Ga and one H on each top N; Ga and OH"}], "method": {"slab": "The slab was cut from the bulk crystal, with 4 bilayers and the same ending on its back. That and the lowest 2 bilayers are held. The best arrangements from annealing with the learned potential PET-MAD-S were at most 0.01 eV lower in DFT. For this record DFT relaxed all but the 66 held atoms of the slab's 132 (Ga₄₈N₄₈H₂₄O₁₂), in a periodic cell of 10.85 by 10.35 Å at 118° (0.99 nm²) that is 27.5 Å high. The cell's sides and the held atoms' places were set beforehand, with our DFT code, another plane-wave PAW code.", "dft": "Plane-wave PAW DFT in VASP 6.6.1, with a cutoff of 500 eV, the Γ point alone, Gaussian smearing of 0.01 eV and a dipole correction. Each gas is one molecule in a box, at the same cutoff. The PAW datasets are VASP's Br_GW, Ga_d, H_GW, N_GW_new and O_GW_new, whose projectors are applied in real space on slabs. Structures were converged on r²SCAN+rVV10's own forces, to 0.03 eV/Å unless a doubt says otherwise, by our optimiser, in which a learned potential only chooses the next point. Each energy is then a single point from a fresh start, with its total moment held at a whole number. Where a closed shell on a slab had orbitals that polarise easily, or a narrow gap, a start with opposed moments was tried too, and a triplet if that won, if the gap was narrow or, in r²SCAN+rVV10, if one atom had filled and empty levels close together. A molecule with a small gap was tried at other total moments. Other methods began from r²SCAN+rVV10's moments, and on a slab kept an open shell's total. The lowest state is given, and that search can miss a lower one. The values in HSE06-D3(BJ), rev-vdW-DF2 and RPBE are such single points on r²SCAN+rVV10's structures, and not those methods' own minima or saddles. RPBE has no dispersion term, so can put a state that dispersion binds, as it does a large adsorbed molecule, far too high. Short launches in RPBE start each run, seed its spins, and print the charges of r²SCAN+rVV10's orbitals, which they then hold still. Their energies and forces, of which VASP can warn, aren't used. HSE06's exact exchange is on VASP's coarser grid (PRECFOCK = Fast), which by an estimate puts about 1% of such cases off by 0.02 to 0.05 eV, or over 10% of a small value.", "search": "Paths were searched with the potential PET-MAD (PET-MAD-S 1.6, learned from r²SCAN without spin), with D3(BJ) added. From 3 choices of reacting atoms it relaxed 153 poses with the bonds half made, tried to climb from 3 of them to saddles, and drove the bonds from 16 other starts, and found 15 paths, repeats included. The choices were of these sorts: over two bonded atoms; over two atoms that aren't bonded. 2 of the lowest paths were then tried in DFT. The record gives one that runs downhill from the gas if there is one, and otherwise the lowest, preferring those without side reactions. Each saddle has a negative curvature in DFT, and was followed down on both sides. A lower path, or another reaction altogether, may exist. Any barrier between the gas and the path's start wasn't searched for in DFT. Beside those counts, a second search from 23 new starts, with another learned potential, offered DFT one further path. The lowest product was also sought by a second search, from new starts.", "zero_point_terms": "They are harmonic, from the vibrations of 9 atoms at and around the reacting bonds, with all the others held. DFT's are from central differences of 0.03 Å, which soften the turning of an X–H, so that a free H₂'s or HF's reads up to about 200i cm⁻¹. "}, "known_errors": ["This sort of step hasn't been checked against measurements. Where 17 saddles from the same search were set against experiments, mostly for small molecules on silicon and metals, r²SCAN+rVV10's energy from the gas was off by 0.38 eV on average (70% of their mean size), and too low in 16. These checks, and any counts of repeated searches, are from calculations in our DFT code, another code. The quickest 26 of 28 steps that were searched afresh in both codes had the same sort of outcome, though in one a search found only a part of the path. Their r²SCAN+rVV10 barriers and other energies differed by a mean 0.018 eV (under 2%), and by at most 0.05 eV but for two reaction energies (0.13 and 0.28 eV), whose searches probably found different products. The other 2 weren't compared.", "In a random 44 steps with a whole barrier, a harder search from another seed moved that by a mean 0.04 eV (3%), and lowered no highest saddle by over 0.05 eV, but in two it found only a barrier 0.3 or 0.5 eV (5 or 48%) higher. Of eight with a partial or stray path, it lowered one by 1.05 eV (75% of those barriers' mean). Of 11 with no barrier, it gave a saddle in one. ", "Energies are electronic ones, extrapolated to no smearing, with no zero-point, thermal or entropy terms and no spin–orbit coupling. They hold for this slab and coverage, and the slab's size wasn't varied for this case."], "doubts": ["Some of these results are doubtful; see the notes after them."], "reacting_bonds": {"mechanism_searched": "The molecule's Br goes to Ga. Its H goes to OH, which leaves as H₂O.", "site_and_mechanism": "over two bonded atoms", "bonds_to_form": ["Ga85–Br133", "O97–H134"], "bonds_to_break": ["Br133–H134"], "bonds_free_to_break_or_stay": ["O97–Ga85"]}, "outcome": "One saddle was found on the path. The step's largest rise is from the path's end to the products apart.", "values": [{"quantity": "barrier, for a later part of the step", "definition": "The energy of the saddle less that of the path's start.", "eV": {"r²SCAN+rVV10": 0.33, "HSE06-D3(BJ)": 0.32, "rev-vdW-DF2": 0.3, "RPBE": 0.38}, "agreement": "The slab's 3 methods with dispersion span 0.03 eV, or 9% of r²SCAN+rVV10's value.", "zero_point_term_to_add_eV": {"r²SCAN+rVV10": 0.01}}, {"quantity": "saddle's energy from the gas, for a later part of the step", "definition": "The energy of the saddle less that of the reactants apart. It's negative where the saddle lies below the gas's level.", "eV": {"r²SCAN+rVV10": -0.78, "HSE06-D3(BJ)": -0.82, "rev-vdW-DF2": -0.66, "RPBE": 0.04}, "agreement": "The slab's 3 methods with dispersion agree on the sign, and span 0.16 eV, or 21% of r²SCAN+rVV10's value. RPBE, without dispersion, has the opposite sign to r²SCAN+rVV10.", "zero_point_term_to_add_eV": {"r²SCAN+rVV10": 0.15}}, {"quantity": "reverse barrier, for a part of the step", "definition": "The energy of the saddle less that of the path's end.", "eV": {"r²SCAN+rVV10": 0.66, "HSE06-D3(BJ)": 0.7, "rev-vdW-DF2": 0.65, "RPBE": 0.77}, "agreement": "The slab's 3 methods with dispersion span 0.05 eV, or 8% of r²SCAN+rVV10's value.", "zero_point_term_to_add_eV": {"r²SCAN+rVV10": 0.0}}, {"quantity": "largest rise", "definition": "Each method's own largest rise from one state to a later one, between the reactants and the products, among the states that it calculated. In r²SCAN+rVV10 it's from the path's end to the products apart.", "eV": {"r²SCAN+rVV10": 0.74, "HSE06-D3(BJ)": 0.66, "rev-vdW-DF2": 0.64, "RPBE": 0.38}, "agreement": "The slab's 3 methods with dispersion span 0.10 eV, or 14% of r²SCAN+rVV10's value.", "zero_point_term_to_add_eV": {"r²SCAN+rVV10": -0.09}}, {"quantity": "reaction energy", "definition": "The energy of the products apart less that of the reactants apart. It's negative where the step releases energy. The surface after was relaxed from this path's end, and may not be in its lowest form.", "eV": {"r²SCAN+rVV10": -0.7, "HSE06-D3(BJ)": -0.86, "rev-vdW-DF2": -0.66, "RPBE": -0.53}, "agreement": "The slab's 3 methods with dispersion agree on the sign, and span 0.20 eV, or 29% of r²SCAN+rVV10's value. RPBE, without dispersion, has the same sign as r²SCAN+rVV10.", "zero_point_term_to_add_eV": {"r²SCAN+rVV10": 0.06}}, {"quantity": "reaction energy before anything leaves", "definition": "The energy of the path's end less that of the reactants apart.", "eV": {"r²SCAN+rVV10": -1.44, "HSE06-D3(BJ)": -1.52, "rev-vdW-DF2": -1.3, "RPBE": -0.73}, "agreement": "The slab's 3 methods with dispersion agree on the sign, and span 0.22 eV, or 15% of r²SCAN+rVV10's value. RPBE, without dispersion, has the same sign as r²SCAN+rVV10.", "zero_point_term_to_add_eV": {"r²SCAN+rVV10": 0.15}}, {"quantity": "desorption energy of what leaves", "definition": "The energy of the products apart less that of the path's end. It includes the surface's relaxation afterwards, and no barrier to it was searched for.", "eV": {"r²SCAN+rVV10": 0.74, "HSE06-D3(BJ)": 0.66, "rev-vdW-DF2": 0.64, "RPBE": 0.2}, "agreement": "The slab's 3 methods with dispersion agree on the sign, and span 0.10 eV, or 14% of r²SCAN+rVV10's value. RPBE, without dispersion, has the same sign as r²SCAN+rVV10.", "zero_point_term_to_add_eV": {"r²SCAN+rVV10": -0.09}}], "rate_constants": {"about": "log₁₀ of rates in s⁻¹ over one saddle at one site, by harmonic transition-state theory. Each takes its method's energies, and r²SCAN+rVV10's quantum vibrations of the atoms that the zero-point terms cover, with those under 50 cm⁻¹ raised to that. The spread is that of the methods with dispersion. It isn't the whole error, since tunnelling, other paths, anharmonic motion and the other atoms' entropy are left out. None is given where a barrier is too low for the theory, or from a molecule that the method binds by under 3kT. They haven't been checked against measurements, and aren't rates of growth or etching.", "tables": [{"of": "From the path's start over the saddle. The molecule can desorb instead, so this doesn't rank gases by how readily they react. That saddle is only a later part's, and an earlier one may lie higher. Another stretch of the step rises by more than this barrier, so the whole step can be slower.", "rates": [{"celsius": 25, "log10_per_second": {"r²SCAN+rVV10": 6.6, "HSE06-D3(BJ)": 6.7, "rev-vdW-DF2": 7.0, "RPBE": 5.6}, "spread_in_decades": 0.4}, {"celsius": 250, "log10_per_second": {"r²SCAN+rVV10": 9.2, "HSE06-D3(BJ)": 9.3, "rev-vdW-DF2": 9.4, "RPBE": 8.7}, "spread_in_decades": 0.2}, {"celsius": 600, "log10_per_second": {"r²SCAN+rVV10": 10.7, "HSE06-D3(BJ)": 10.7, "rev-vdW-DF2": 10.8, "RPBE": null}, "spread_in_decades": 0.1}]}, {"of": "Backwards from the path's end over the saddle. The molecule can desorb instead, so this doesn't rank gases by how readily they react. That saddle is only a later part's, and an earlier one may lie higher.", "rates": [{"celsius": 25, "log10_per_second": {"r²SCAN+rVV10": 0.7, "HSE06-D3(BJ)": 0.1, "rev-vdW-DF2": 1.0, "RPBE": -1.2}, "spread_in_decades": 0.9}, {"celsius": 250, "log10_per_second": {"r²SCAN+rVV10": 5.4, "HSE06-D3(BJ)": 5.1, "rev-vdW-DF2": 5.6, "RPBE": null}, "spread_in_decades": 0.5}, {"celsius": 600, "log10_per_second": {"r²SCAN+rVV10": 7.9, "HSE06-D3(BJ)": 7.7, "rev-vdW-DF2": 8.0, "RPBE": null}, "spread_in_decades": 0.3}]}]}, "notes": ["A separate search over sites and conformers found no product of this equation alone that lies more than 0.05 eV below this path's."], "states": {"about": "All of these are r²SCAN+rVV10's, unless a key names another method. An atom's number is its place in the cell, and a bonded neighbour is any atom within about 1.3 times the sum of the covalent radii, which at a saddle can be a mere contact. Energies count from the surface before the step, with any arriving gas far away. An imaginary wavenumber is from DFT's curvature along a direction that the optimiser's model gave, so its size is roughly a lower limit. Stiff vibrations are the harmonic ones above 1300 cm⁻¹, of the atoms around the reacting bonds alone. A slab's gap and edges are those of the whole thin slab at its k-points, surface states and underside included, so they aren't the material's own. Where a molecule has no bound empty level, its LUMO is a state of its box. The dipole is the whole cell's, and is positive where its positive end is on top. Bader's charges are from VASP's smooth valence density, in basins that critic2 found, and in tests lay up to 0.23 e from those of our DFT code (about 6% of Si's, and 10% of H's). ", "in_order": [{"state": "the surface before the step", "is": "a minimum", "lengths_Å": {"O97–Ga85": 1.83}, "stiff_vibrations_per_cm": [3347, 3715], "bonded_neighbours_Å": {"Ga85": "O97 1.83, N79 1.94, N81 1.95, N91 1.95", "O97": "H98 0.97, Ga85 1.83"}, "bader_charges_e": {"Ga85": 1.7, "O97": -1.3}, "gap_eV": {"r²SCAN+rVV10": 2.88, "HSE06-D3(BJ)": 3.84}, "band_edges_from_the_vacuum_eV": {"r²SCAN+rVV10": {"highest_filled": -6.52, "lowest_empty": -3.64}, "HSE06-D3(BJ)": {"highest_filled": -7.14, "lowest_empty": -3.3}}, "dipole_e_Å": -0.02}, {"state": "the arriving gas", "is": "a molecule of HBr", "lengths_Å": {"Br133–H134": 1.42}, "stiff_vibrations_per_cm": [2650], "bonded_neighbours_Å": {"Br133": "H134 1.42", "H134": "Br133 1.42"}, "bader_charges_e": {"Br133": -0.13, "H134": 0.13}, "homo_lumo_gap_eV": {"r²SCAN+rVV10": 6.77, "HSE06-D3(BJ)": 7.31}}, {"state": "the path's start", "is": "a minimum", "energy_eV": -1.1, "lengths_Å": {"Ga85–Br133": 3.61, "O97–H134": 1.03, "Br133–H134": 2.02, "O97–Ga85": 1.94}, "stiff_vibrations_per_cm": [1550, 2642, 2821, 3285], "bonded_neighbours_Å": {"Ga85": "N79 1.92, N91 1.92, N81 1.93, O97 1.94", "O97": "H98 1.02, H134 1.03, Ga85 1.94", "Br133": "none", "H134": "O97 1.03"}, "bader_charges_e": {"Ga85": 1.69, "O97": -1.33, "Br133": -0.71, "H134": 0.63, "sum over the atoms from the gas": -0.08}, "gap_eV": {"r²SCAN+rVV10": 2.44, "HSE06-D3(BJ)": 3.29}, "dipole_e_Å": -0.4}, {"state": "the saddle", "is": "a saddle", "energy_eV": -0.78, "lengths_Å": {"Ga85–Br133": 2.56, "O97–H134": 0.97, "Br133–H134": 2.32, "O97–Ga85": 2.49}, "angles_deg": {"H134–Br133–Ga85": 69, "O97–Ga85–Br133": 72, "Br133–H134–O97": 123, "Ga85–O97–H134": 96}, "stiff_vibrations_per_cm": [1639, 2880, 3324, 3648], "bonded_neighbours_Å": {"Ga85": "N91 1.95, N79 1.96, N81 1.98, Br133 2.56", "O97": "H134 0.97, H98 1.01", "Br133": "Ga85 2.56", "H134": "O97 0.97"}, "bader_charges_e": {"Ga85": 1.62, "O97": -1.34, "Br133": -0.62, "H134": 0.64}, "gap_eV": {"r²SCAN+rVV10": 2.87, "HSE06-D3(BJ)": 3.82}, "dipole_e_Å": -0.05}, {"state": "the path's end", "is": "a minimum", "energy_eV": -1.44, "lengths_Å": {"Ga85–Br133": 2.35, "O97–H134": 0.99, "Br133–H134": 4.67, "O97–Ga85": 4.96}, "stiff_vibrations_per_cm": [1627, 3300, 3346, 3802], "bonded_neighbours_Å": {"Ga85": "N81 1.94, N79 1.94, N91 1.94, Br133 2.35", "O97": "H98 0.96, H134 0.99", "Br133": "Ga85 2.35", "H134": "O97 0.99"}, "bader_charges_e": {"Ga85": 1.57, "O97": -1.33, "Br133": -0.56, "H134": 0.67}, "gap_eV": {"r²SCAN+rVV10": 2.89, "HSE06-D3(BJ)": 3.85}, "dipole_e_Å": -0.09}, {"state": "the surface after the step", "is": "a minimum", "lengths_Å": {"Ga85–Br133": 2.35}, "stiff_vibrations_per_cm": [3342], "bonded_neighbours_Å": {"Ga85": "N91 1.94, N81 1.94, N79 1.94, Br133 2.35", "Br133": "Ga85 2.35"}, "bader_charges_e": {"Ga85": 1.57, "Br133": -0.56}, "gap_eV": {"r²SCAN+rVV10": 2.89, "HSE06-D3(BJ)": 3.84}, "band_edges_from_the_vacuum_eV": {"r²SCAN+rVV10": {"highest_filled": -6.79, "lowest_empty": -3.9}, "HSE06-D3(BJ)": {"highest_filled": -7.41, "lowest_empty": -3.57}}, "dipole_e_Å": -0.16}, {"state": "the leaving gas", "is": "a molecule of H₂O", "lengths_Å": {"O97–H134": 0.96}, "stiff_vibrations_per_cm": [1628, 3778, 3882], "bonded_neighbours_Å": {"O97": "H134 0.96, H98 0.96", "H134": "O97 0.96"}, "bader_charges_e": {"O97": -1.25, "H134": 0.62}, "homo_lumo_gap_eV": {"r²SCAN+rVV10": 7.2, "HSE06-D3(BJ)": 7.96}}]}, "structures": {"about": "Positions in Å of the reacting groups and the atoms that hold them, with the vacuum along +z. The minima and saddles are r²SCAN+rVV10's. The slab is periodic in its plane, so two bonded atoms may be printed a cell apart.", "the path's start": "N79 -3.39 6.26 16.48; N81 -0.59 7.78 16.41; Ga85 -2.29 7.60 17.31; N91 -3.21 9.28 17.30; O97 -1.65 7.14 19.08; H98 -0.79 7.63 19.29; Br133 -4.24 8.00 20.31; H134 -2.41 7.40 19.72", "the saddle": "N79 -3.38 6.27 16.52; N81 -0.64 7.78 16.50; Ga85 -2.33 7.59 17.52; N91 -3.21 9.32 17.26; O97 -0.71 6.73 19.18; H98 0.00 7.43 19.34; Br133 -3.46 7.62 19.82; H134 -1.30 6.77 19.95", "the path's end": "N79 -3.39 6.26 16.44; N81 -0.60 7.78 16.47; Ga85 -2.31 7.58 17.37; N91 -3.23 9.28 17.31; O97 0.92 4.81 19.91; H98 0.82 5.63 20.39; Br133 -2.12 6.99 19.64; H134 1.89 4.61 19.85"}, "notes_on_the_results": {"doubts": ["At the path's start Br133–H134 parted already. No saddle was located for that, and one may lie higher."]}, "run_times": ["search for the step's paths with the learned potential PET-MAD and D3(BJ) (134 atoms): 2,031 s on 16 vCPUs (AMD EPYC).", "starts for a second search with the learned potential PET-MAD and D3(BJ) (134 atoms): 320 s on 8 vCPUs (AMD EPYC).", "searches for saddles and their ends with a learned potential, and not DFT (134 atoms): 84 s on one shared H100.", "single points on a second search's paths with the learned potential PET-MAD and D3(BJ) (134 atoms): 54 s on 4 vCPUs (Intel Xeon).", "r²SCAN+rVV10 relaxation in VASP, with the learned potential PET-MAD choosing the steps (132 atoms): 1,681 s on 16 vCPUs (AMD EPYC).", "r²SCAN+rVV10 single point in VASP, after a rough start in RPBE, 9 runs (131 to 134 atoms): 353 to 535 s each on 32 vCPUs (AMD EPYC, Intel Xeon).", "r²SCAN+rVV10 relaxation of a molecule in VASP, with the learned potential PET-MAD choosing the steps, 2 runs (2 to 3 atoms): 61 to 115 s each on 8 vCPUs (AMD EPYC).", "r²SCAN+rVV10 single point of a molecule in VASP, after a rough start in RPBE, 2 runs (2 to 3 atoms): 95 to 109 s each on 8 vCPUs (AMD EPYC).", "r²SCAN+rVV10 search for saddles and their ends in VASP, with the learned potential PET-MAD choosing the steps, 3 runs (134 atoms): 2,559 to 5,739 s each on 32 vCPUs (AMD EPYC).", "search for the lowest product with the learned potential PET-MAD and D3(BJ) (134 atoms): 204 s on 16 vCPUs (AMD EPYC).", "first guesses at the step's saddles with the learned potential PET-MAD and D3(BJ) (134 atoms): 219 s on 16 vCPUs (AMD EPYC).", "relaxations with a learned potential, and not DFT (131 atoms): 23 s on one shared H100.", "relaxations with the learned potential PET-MAD and D3(BJ) (131 atoms): 32 s on 8 vCPUs (AMD EPYC).", "r²SCAN+rVV10 relaxation in VASP, with the learned potential PET-MAD choosing the steps, 5 runs (131 atoms): 639 to 1,118 s each on 32 vCPUs (AMD EPYC).", "rev-vdW-DF2 single point of a molecule in VASP, after a rough start in RPBE, 2 runs (2 to 3 atoms): 32 to 33 s each on 8 vCPUs (AMD EPYC).", "RPBE single point of a molecule in VASP, after a rough start in RPBE, 2 runs (2 to 3 atoms): 15 to 19 s each on 8 vCPUs (AMD EPYC).", "HSE06-D3(BJ) single point of a molecule in VASP, after a rough start in RPBE, 2 runs (2 to 3 atoms): 23 to 28 s each on 8 vCPUs (AMD EPYC).", "rev-vdW-DF2 single point in VASP, after a rough start in RPBE, 5 runs (131 to 134 atoms): 300 to 761 s each on 16 vCPUs (AMD EPYC, Intel Xeon).", "RPBE single point in VASP, after a rough start in RPBE, 5 runs (131 to 134 atoms): 286 to 496 s each on 16 vCPUs (AMD EPYC, Intel Xeon).", "HSE06-D3(BJ) single point in VASP, after a rough start in RPBE, 5 runs (131 to 134 atoms): 695 to 1,038 s each on 32 vCPUs (AMD EPYC, Intel Xeon).", "r²SCAN+rVV10 force constants by finite differences in VASP, 5 runs (131 to 134 atoms): 4,933 to 6,112 s each on 32 vCPUs (AMD EPYC, Intel Xeon).", "r²SCAN+rVV10 force constants by finite differences in VASP, 2 runs (2 to 3 atoms): 238 to 381 s each on 8 vCPUs (AMD EPYC)."]}